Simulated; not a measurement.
{"formula": "Cu4SnS4", "space_group": "Pnma", "property": "electric field gradients and quadrupole couplings", "method": {"name": "r²SCAN", "program": "dft", "known_error": "In our tests on 74 crystals, 83 quadrupole couplings of various elements lay typically 10% from the measured ones, and within 25% four times in five, though small ones can be far off."}, "notes": ["The gradients are for atoms at rest. Vzz is the tensor's principal value of largest size. A coupling is the size of eQVzz/h, for the isotope's tabulated quadrupole moment Q (Stone, IAEA, INDC(NDS)-0833, 2021). A site's number counts its element's sites in the structure's order.", "Spin–orbit coupling is left out, which can move the gradients at and beside Sn. In our tests it moved some heavy elements' by next to nothing, and Bi's in Bi₂Se₃ by over half.", "The remaining notes are on the crystal's structure and ground state.", "r²SCAN puts Cu's and Ag's filled d levels too high, so such a compound's gap is typically 0.6 to 1.1 eV too narrow, and can close."], "caution": "Some of these results are doubtful; see the notes after them.", "structure": {"cell": {"a": 13.453, "b": 7.608, "c": 6.429}, "sites": [["Cu", "4c", 0.0742, 0.25, 0.0997], ["Cu", "4c", 0.1663, 0.25, 0.435], ["Cu", "8d", 0.1664, 0.5132, 0.8849], ["Sn", "4c", 0.418, 0.25, 0.8865], ["S", "4c", 0.0904, 0.25, 0.7483], ["S", "4c", 0.419, 0.25, 0.2694], ["S", "8d", 0.1755, 0.0018, 0.2428]], "relaxed_in": "r²SCAN", "starting_structure": "a calculated one from the Materials Project"}, "values": {"sites": {"Cu1": {"Vzz_1e21_V_per_m2": -2.44, "asymmetry": 0.0, "Vzz_axis": "at 28° to its shortest bond (to S)", "isotope": "63Cu", "quadrupole_coupling_size_MHz": 13.0, "highest_NQR_line_MHz": 6.5}, "Cu2": {"Vzz_1e21_V_per_m2": 6.71, "asymmetry": 0.07, "Vzz_axis": "at 77° to its shortest bond (to S)", "isotope": "63Cu", "quadrupole_coupling_size_MHz": 35.7, "highest_NQR_line_MHz": 17.9}, "Cu3": {"Vzz_1e21_V_per_m2": 1.88, "asymmetry": 0.72, "Vzz_axis": "at 54° to its shortest bond (to S)", "isotope": "63Cu", "quadrupole_coupling_size_MHz": 10.0, "highest_NQR_line_MHz": 5.42}, "Sn": {"Vzz_1e21_V_per_m2": -1.71, "asymmetry": 0.23}, "S1": {"Vzz_1e21_V_per_m2": 11.3, "asymmetry": 0.55, "isotope": "33S", "quadrupole_coupling_size_MHz": 18.9, "highest_NQR_line_MHz": 9.94}, "S2": {"Vzz_1e21_V_per_m2": 12.3, "asymmetry": 0.14, "isotope": "33S", "quadrupole_coupling_size_MHz": 20.7, "highest_NQR_line_MHz": 10.4}, "S3": {"Vzz_1e21_V_per_m2": 10.3, "asymmetry": 0.35, "isotope": "33S", "quadrupole_coupling_size_MHz": 17.3, "highest_NQR_line_MHz": 8.82}}}, "ground_state": {"method": "r²SCAN", "program": "dft", "energy_above_hull_meV_per_atom": 55, "magnetic_order": "none"}, "notes_on_the_results": {"notes": ["By Löwdin's projections, Cu1's d orbitals hold 9.82 electrons, and dxy + dx²−y² − (dxz + dyz)/2 − dz² is +0.04, with z along the axis of Vzz; Cu2's d orbitals hold 9.80 electrons, and dxy + dx²−y² − (dxz + dyz)/2 − dz² is −0.05, with z along the axis of Vzz; Cu3's d orbitals hold 9.80 electrons, and dxy + dx²−y² − (dxz + dyz)/2 − dz² is 0.00, with z along the axis of Vzz. These counts move charge from anions to cations, so they compare only between sites with like neighbours, and to about 0.03 electron. A positive imbalance makes Vzz more positive, but uneven p orbitals, which aren't counted, often outweigh it.", "At Sn, S1, S2 and S3, a coarser mesh of k-points may change the gradient by up to a quarter, or by 0.04 × 10²¹ V/m² where it is small."]}, "run_times": {"this_property": ["r²SCAN single point with electric field gradients, 2 runs (36 atoms): 30 s (80 k-points) and 41 s (168 k-points) on 16 vCPUs (AMD EPYC).", "r²SCAN single point (36 atoms, 144 k-points): 75 s on 16 vCPUs (AMD EPYC).", "Together these used 39 vCPU-minutes."]}}